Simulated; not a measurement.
{"formula": "C18H20N8O2Pd", "space_group": "P-1", "property": "relaxed structure and formation energy", "method": {"name": "r²SCAN+rVV10", "program": "dft", "known_error": "On molecular and organic crystals with hydrogen in our tests, none with a Hubbard U, it put 14 formation energies 0.1 eV per atom below their measured enthalpies, and made volumes 5% too small, on average. Its competing phases and elements may have used any of our builds. Put on one zero, their energies agreed within 0.13 meV per atom in nine of ten, but about one magnetic run in fifty ended in another state."}, "notes": ["The hull is built from a list of measured and predicted phases of these elements, in the same method. Most of those were relaxed by a learned potential and then loosely by DFT, which in a few left the potential's cell as it was.", "In our tests the cohesive energies of 22 transition metals missed by 0.4 eV per atom on average, and a compound carries its elements' errors in proportion.", "The formation energy leaves out zero-point energy, which matters with so much hydrogen, and in our tests those of compounds rich in N–H bonds lay 0.06 to 0.19 eV per atom below their measured enthalpies.", "The cohesive energy is relative to free atoms, and not to free molecules.", "An organic compound can lie far above the hull and still keep, since its bonds change only over high barriers.", "The groups are judged by their atoms' distances, and leave out bonds to metals.", "A label such as C1 counts that element's sites, in the structure's order.", "The formation energy is relative to fcc Pd (ferromagnetic in r²SCAN+rVV10, unlike the real metal; the moments lower that metal by about 10 meV per Pd atom), graphite, O₂ molecules, N₂ molecules and H₂ molecules.", "Our list of phases has no other structure of this formula, so none was compared.", "In a crystal of molecules, the gap in r²SCAN+rVV10 was typically 35 to 45% narrower than by G₀W₀ in our tests."], "structure": {"cell": {"a": 4.487, "b": 10.448, "c": 10.755, "alpha": 68.66, "beta": 79.2, "gamma": 89.11}, "sites": [["Pd", "1a", 0, 0, 0], ["C", "2i", 0.105, 0.1807, 0.8502], ["C", "2i", 0.1507, 0.8567, 0.594], ["C", "2i", 0.1649, 0.6463, 0.5396], ["C", "2i", 0.24, 0.0534, 0.1127], ["C", "2i", 0.2633, 0.7987, 0.4846], ["C", "2i", 0.3002, 0.6443, 0.7504], ["C", "2i", 0.3228, 0.6129, 0.9879], ["C", "2i", 0.4036, 0.5692, 0.8784], ["C", "2i", 0.4195, 0.5444, 0.1088], ["O", "2i", 0.4152, 0.1819, 0.5459], ["N", "2i", 0.1676, 0.2852, 0.7591], ["N", "2i", 0.2476, 0.5776, 0.6722], ["N", "2i", 0.2623, 0.7769, 0.7167], ["N", "2i", 0.3851, 0.0815, 0.1789], ["H", "2i", 0.0807, 0.3656, 0.4521], ["H", "2i", 0.0973, 0.1475, 0.3837], ["H", "2i", 0.1665, 0.8526, 0.3947], ["H", "2i", 0.1798, 0.6989, 0.9797], ["H", "2i", 0.2358, 0.963, 0.5632], ["H", "2i", 0.2388, 0.4719, 0.7098], ["H", "2i", 0.2784, 0.5977, 0.4705], ["H", "2i", 0.3632, 0.8296, 0.7644], ["H", "2i", 0.3398, 0.2053, 0.6254], ["H", "2i", 0.3525, 0.5791, 0.1928]], "relaxed_in": "r²SCAN+rVV10", "before_relaxation": {"source": "a measured one from the Crystallography Open Database", "space_group": "P-1", "cell": {"a": 4.622, "b": 10.527, "c": 10.811, "alpha": 68.71, "beta": 80.24, "gamma": 89.33}, "sites": [["Pd", "1a", 0, 0, 0], ["C", "2i", 0.1002, 0.1814, 0.8509], ["C", "2i", 0.166, 0.8558, 0.5911], ["C", "2i", 0.1675, 0.6457, 0.5397], ["C", "2i", 0.2342, 0.0544, 0.1138], ["C", "2i", 0.2674, 0.7959, 0.4844], ["C", "2i", 0.3062, 0.6445, 0.7492], ["C", "2i", 0.3236, 0.6114, 0.9873], ["C", "2i", 0.4066, 0.5687, 0.8785], ["C", "2i", 0.4183, 0.5419, 0.1088], ["O", "2i", 0.4195, 0.1867, 0.5456], ["N", "2i", 0.1574, 0.2846, 0.7639], ["N", "2i", 0.2456, 0.577, 0.6738], ["N", "2i", 0.2798, 0.7766, 0.714], ["N", "2i", 0.3701, 0.0832, 0.18], ["H", "2i", 0.0481, 0.3634, 0.4537], ["H", "2i", 0.0515, 0.1475, 0.3891], ["H", "2i", 0.1832, 0.8456, 0.4015], ["H", "2i", 0.2038, 0.6871, 0.9784], ["H", "2i", 0.2394, 0.9524, 0.5584], ["H", "2i", 0.2524, 0.4875, 0.7051], ["H", "2i", 0.2624, 0.6017, 0.4775], ["H", "2i", 0.331, 0.8184, 0.7648], ["H", "2i", 0.3566, 0.2047, 0.6147], ["H", "2i", 0.3629, 0.5702, 0.1831]]}}, "values": {"formation_energy_eV_per_atom": -0.098, "energy_above_hull_meV_per_atom": 208, "cohesive_energy_eV_per_atom": 4.87, "band_gap_eV": 2.74, "gap_is_direct": false, "least_direct_gap_eV": 3.02, "density_g_per_cm3": 1.76, "volume_Å3_per_atom": 9.4, "magnetic_order": "none", "covalent_groups_of_non_metals_per_formula_unit": {"CN": 4, "C14H20N4O2": 1}, "dimensions_of_bonding": 0, "is_polar": false, "nearest_neighbours_Å": {"O–H": 0.97, "N–H": 1.03, "C–H": 1.08, "C–N": 1.16, "C–C": 1.38, "Pd–C": 1.98}, "neighbours": {"Pd": "4 C at 1.98 Å [PdC₄ square]", "C1 and C4": "1 N at 1.16 to 1.17 Å and 1 Pd at 1.98 Å (N–C–Pd 178°)", "C2 and C3": "2 H at 1.09 Å (108 to 109° apart), 1 N at 1.46 Å and 1 C at 1.51 to 1.52 Å (N–C–C 109 to 110°)", "C5": "1 H at 1.09 Å, 1 O at 1.42 Å and 2 C at 1.51 and 1.52 Å", "C6": "2 N at 1.32 Å (122° apart) and 1 C at 1.47 Å", "C7 and C9": "1 H at 1.08 Å and 2 C at 1.38 to 1.40 Å (C–C–C 120°)", "C8": "3 C (2 at 1.40 and 1 at 1.47 Å)", "O": "1 H at 0.97 Å and 1 C at 1.42 Å", "N1 and N4": "1 C at 1.16 to 1.17 Å", "N2 and N3": "1 H at 1.03 Å and 2 C at 1.32 to 1.46 Å (C–N–C 122 to 123°)", "H1, H2, H3, H4, H5, H7 and H10": "1 C at 1.08 to 1.09 Å", "H6 and H8": "1 N at 1.03 Å, facing 1 N at 1.79 to 1.84 Å (N–H···N 167 to 169°)", "H9": "1 O at 0.97 Å, facing 1 N at 1.95 Å (O–H···N 169°)"}, "lowest_mixture_of_other_formulas": [{"formula": "NH3", "space_group": "P2_13", "share_of_atoms": 0.327, "formation_energy_eV_per_atom": -0.365, "structure_is_from": "the Materials Project"}, {"formula": "C", "share_of_atoms": 0.327}, {"formula": "NH4CH2O2N", "space_group": "Ibam", "share_of_atoms": 0.225, "formation_energy_eV_per_atom": -0.731, "structure_is_from": "the Materials Project"}, {"formula": "C3H6N6", "space_group": "P2_1/c", "share_of_atoms": 0.102, "formation_energy_eV_per_atom": -0.23}, {"formula": "Pd", "share_of_atoms": 0.02}], "energy_above_that_mixture_meV_per_atom": 208}, "measured": ["Measured at 173 K: a = 4.622 Å, b = 10.527 Å, c = 10.811 Å, α = 68.71°, β = 80.24° and γ = 89.33° (Dechambenoit et al., Chemical communications (Cambridge, England), 2007; COD 7102269). The relaxed volume is 4.5% smaller. In the measured cell, the relaxed fractional coordinates put every atom but H within 0.09 Å of its measured place, and every H within 0.21 Å. A measured place of H is often rough, above all where it was found with X-rays, which hardly see H and put it too near the atom that it is bonded to."], "notes_on_the_results": {"notes": ["DFT reaches this structure both by itself and after a learned potential has taken the relaxation's first steps. No distortion of lower symmetry was looked for, except any that an order of spins or orbitals brings, so the crystal may be unstable against one.", "The strongest bonds, judged by their lengths, form separate C₁₄H₂₀O₂N₄ and PdC₄N₄ groups, and the shortest contact between those is N–H at 1.79 Å. Between atoms other than H it is N–N at 2.81 Å.", "No moments survive from a start with parallel spins.", "The band gap is indirect, from the zone-boundary point k = (0.5, 0, 0) to Γ. The least direct gap lies at Γ. Here k is in the reciprocal axes of the conventional cell."]}, "run_times": {"relaxation_and_ground_state": ["The learned potential PET-MAD, first guess at the structure, which DFT may not use (49 atoms): 23 s on 4 vCPUs (Intel Xeon).", "r²SCAN+rVV10 single point, 2 runs (49 atoms, 20 k-points, spin-polarised): 12 to 14 s each on 16 vCPUs (AMD EPYC).", "r²SCAN+rVV10 relaxation, 5 runs (49 atoms): from 8 s (20 k-points, 2 steps) to 26 s (20 k-points, 13 steps) on 16 vCPUs (AMD EPYC), summing to 88 s.", "r²SCAN+rVV10 single point with band energies, 2 runs (49 atoms, 20 k-points): 11 s (bands at 31 k-points) and 17 s (bands at 69 k-points) on 16 vCPUs (AMD EPYC).", "Together these used 39 vCPU-minutes."]}}